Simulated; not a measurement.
{"formula": "Sr2Zn2O2SeS", "space_group": "P3m1", "property": "point defect", "of": {"defect": "Se vacancy"}, "method": {"name": "r²SCAN supercell at one k-point, searched from several starting structures in PBEsol, corrected for its size, and set against HSE06's band edges", "program": "VASP 6.6.1, with our DFT code for the band edges and the permittivity, and pydefect 0.10.1 for the correction", "known_error": "Seven anion vacancies' levels were 0.6 eV from measured ones on average; formation energies were 0.5 eV off for Schottky and Frenkel pairs, nearly all in halides, and a like calculation of neutral oxygen vacancies was 0.8 eV off."}, "notes": ["Charges from +2 to −2 were calculated, in a supercell of 56 atoms whose images lie 10.5 Å apart. There, at one mean-value k-point, away from Γ, VASP relaxed 13 defect structures with PBEsol, and then, with r²SCAN, the best at each charge that the defect held. A relaxation stops, often at its first step in the second functional, once it is predicted to gain under 4 meV more in the first or 8 meV in the second, and that gain is counted. One that runs out of steps may have up to 50 meV left. The size correction (after Kumagai and Oba) uses a static permittivity of 9.2 to 10.9 by axis.", "The remaining notes are on the crystal's structure and ground state.", "The gap in r²SCAN is typically 20 to 30% too narrow, by our tests."], "values": {"host_band_gap_eV": 3.1, "stable_charges": [2, 0, -1], "transition_levels": [{"charges": "+2/0", "above_valence_band_eV": 1.54, "below_conduction_band_eV": 1.56}, {"charges": "0/-1", "above_valence_band_eV": 2.92, "below_conduction_band_eV": 0.18}], "formation_energy_with_fermi_level_at_valence_band_top_eV": {"+2": -1.37, "+1": 0.4, "0": 1.71, "-1": 4.63, "-2": 8.09}, "formation_energy_with_fermi_level_in_mid_gap_eV": 1.71, "growth_for_these_energies": {"favours_the_defect": "most", "chemical_potentials_from_elements_at_0_K_eV": {"Se": -1.99}, "in_equilibrium_with": ["solid ZnO from the Materials Project", "solid SrSe from the Materials Project", "solid Sr₄Zn₅₁ from the Materials Project", "solid SrZnO₂ from the Materials Project"]}, "opposite_growth": {"chemical_potentials_from_elements_at_0_K_eV": {"Se": -0.9}, "in_equilibrium_with": ["solid ZnO from the Materials Project", "solid SrSe from the Materials Project", "solid SrZnOS from OQMD", "solid ZnS from the Materials Project", "solid SrSO₄ from the Materials Project"], "adds_to_formation_energy_eV": 1.09}, "unpaired_electrons": {"+2": 0, "0": 0, "-1": 1}, "capture_of_a_carrier": {"charge_before": 1, "captures": "hole", "zero_phonon_line_eV": 1.77, "relaxation_energy_eV": 1.07, "mean_phonon_energy_meV": 25, "huang_rhys_factor": 42.2, "classical_barrier_to_nonradiative_capture_eV": 0.12, "emission_peak_if_radiative_eV": 0.7, "emission_width_at_300_K_eV": 0.57}}, "structure": {"cell": {"a": 3.968, "c": 11.684}, "sites": [["Sr", "1a", 0, 0, 0], ["Sr", "1b", "1/3", "2/3", 0.4887], ["Zn", "1c", "2/3", "1/3", 0.2643], ["Zn", "1c", "2/3", "1/3", 0.7754], ["O", "1c", "2/3", "1/3", 0.4257], ["O", "1c", "2/3", "1/3", 0.9369], ["Se", "1a", 0, 0, 0.6931], ["S", "1b", "1/3", "2/3", 0.1945]], "relaxed_in": "r²SCAN", "starting_structure": "a calculated one from the Open Quantum Materials Database"}, "ground_state": {"method": "r²SCAN", "program": "our DFT code", "energy_above_hull_meV_per_atom": 3, "magnetic_order": "none"}, "notes_on_the_results": {"notes": ["Aligned by the mean electrostatic potential, HSE06's valence-band top lies 0.39 eV below r²SCAN's, and its conduction-band bottom 0.18 eV above r²SCAN's, whose gap is 2.53 eV with the supercell's settings. Unless it is said below, a deep level stays put while those edges move, so its depth changes by that edge's shift.", "The level (+2/0) takes more than one electron at once (negative U), and there the charge +1 lies 0.23 eV higher.", "At a charge of +2, its 3 nearest Zn (at first 2.48 Å away) move about 0.5 Å outwards. At a charge of 0, its 3 nearest Zn (at first 2.48 Å away) move about 0.5 Å inwards. At a charge of −1, with one unpaired electron and 45% of the atoms' spin on two Zn, its 3 nearest Zn (at first 2.48 Å away) move about 0.55 Å inwards.", "These energies put the crystal 3 meV per atom above its competing phases of other formulas, which is within the functional's error, so it is taken as level with them, which narrows the chemical potentials' range or fixes them.", "At a charge of +1 the defect can capture a hole from the valence-band top, which frees 1.77 eV. The atoms then move, by 6.4 amu^½ Å in mass-weighted distance, and give 1.07 eV to phonons, so the emission peaks at 0.70 eV. Of that relaxation, 0.28 eV is the correction for the cell's size, mostly for the ions' polarisation beyond it. The motion and its forces are only those within the cell. By the forces that set off that motion, the phonons' mean energy is 25 meV, and so the Huang–Rhys factor is 42. That makes the band 0.39 eV wide at half its height in the cold, and 0.57 eV at 300 K. The two states' parabolas cross 0.12 eV up, which is the classical barrier to capture without light. Any error in HSE06's gap passes into these energies. This capture is at the level (+2/+1), 1.77 eV above the valence-band top and 1.33 eV below the conduction-band bottom. That isn't among the levels above, since the state at a charge of +1 misses being stable by 0.23 eV where it comes nearest. In that state, with one unpaired electron and 69% of the atoms' spin on three Zn, three O and two Se, its 3 nearest Zn (at first 2.48 Å away) move about 0.1 Å outwards. Stiff modes rule the phonons' mean energy, so the Huang–Rhys factor is a lower bound. In our tests in GaN, this method's emission peaks were 0.15 to 0.9 eV too low.", "O₂ is taken as no richer than at 1000 K and 1 bar, and all else is at 0 K. With the Fermi level less than 0.69 eV above the valence-band top its energy is below zero, so it would form until it had pushed the Fermi level back.", "At a charge of −2, where it isn't stable, the last carriers may be the band's own, which only so small a cell holds near the defect. The level (0/−1) lies inside r²SCAN's own conduction band, and would leave the gap if it moved with that edge to HSE06's. HSE06 often makes so wide a gap too narrow, by a few tenths of an eV or, in the widest, by over 2 eV, so levels may lie further from one edge or both than is given, and one just inside the true gap may be missed. The edges' error also passes into the formation energies of charged states, and of those with a shallow or localised carrier."]}, "run_times": {"this_property": ["Our DFT code, r²SCAN single point (8 atoms, 72 k-points): 7 s on 4 vCPUs (AMD EPYC).", "Our DFT code, HSE06 single point (8 atoms, 72 k-points): 36 s on 16 vCPUs (AMD EPYC).", "Our DFT code, r²SCAN single point with band energies (8 atoms, 144 k-points, bands at 4 k-points): 7 s on 4 vCPUs (AMD EPYC).", "Our DFT code, r²SCAN DFPT Γ-point phonons, permittivity and Born charges with their ground state (8 atoms, 144 k-points, further k-points of its own for the field's response): 40 s on 16 vCPUs (AMD EPYC).", "pydefect, finite-size charge corrections, 16 runs: 2 to 3 s each on 4 vCPUs (AMD EPYC), summing to 40 s.", "Its runs, timed or not, include those on the perfect crystal, and any on an element, but not those behind its hull of competing phases."]}}